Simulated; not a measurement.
{"formula": "HfGa2", "space_group": "I4_1/amd", "property": "Seebeck coefficient against doping and temperature", "of": {"carriers": "holes"}, "method": {"name": "Boltzmann equation at a constant relaxation time, on HSE06's bands with spin–orbit coupling, as our own script fitted them to its levels and r²SCAN's", "program": "The DFT code and BoltzTraP2 26.3.1", "known_error": "In our tests on five undoped semimetals at 300 K, it had the wrong sign in two, and missed the measured coefficients by 8 to 79 μV/K, while it gave another, Fe₂VAl, a false gap of about 1 eV. In later tests with the DFT code on ScAs and WSi₂, whose bands overlap by over 1 eV, it had the right signs, and missed their small coefficients by up to 7 μV/K. Our only test on a doped crystal whose bands overlap by over 0.1 eV in r²SCAN was Cu₃SbSe₄, which is really a semiconductor, and there it missed measured coefficients by up to 370 μV/K. Our checks add no k-points between the lines that a note describes, so a value can occasionally be off by several times what they show, above all where many bands cross near an edge, as in a supercell."}, "notes": ["Each mass is that of one parabolic band with as many holes and the same conductivity or Seebeck coefficient. Those are of the holes alone, and count the undoped crystal's own among them.", "The values without an axis are for grains of all orientations side by side.", "While one sign of carrier conducts, the coefficient depends on how the relaxation time changes with energy, and not on its length. The second set of values has scattering in proportion to the density of states, which in doped crystals missed measurements by more, nearly always falling short, and sometimes had the wrong sign. Among undoped semimetals it had the measured sign in CoSi, NbP, NbAs, TaAs and ScAs, but on r²SCAN's bands not in Fe₂VAl.", "Doping only moves the Fermi level in the static crystal's bands, which is crude at 10²¹ per cm³. Phonon drag and polarons are left out, and whether the crystal can be so doped or so heated isn't calculated."], "caution": "Some of these results are doubtful; see the notes after them.", "values": {"net_doping_per_cm3": [1e+18, 1e+19, 1e+20, 1e+21], "seebeck_coefficient_microvolt_per_K": {"300 K": [3, 3, 4, 5], "600 K": [7, 7, 7, 6], "900 K": [12, 12, 11, 9]}, "seebeck_coefficient_with_scattering_by_density_of_states_microvolt_per_K": {"300 K": [1, 1, 0, -3], "600 K": [5, 5, 5, 1], "900 K": [11, 11, 10, 7]}, "seebeck_coefficient_by_axis_microvolt_per_K": {"a": {"300 K": [4, 4, 5, 7], "600 K": [9, 9, 10, 9], "900 K": [15, 15, 14, 12]}, "c": {"300 K": [0, 0, 0, -3], "600 K": [0, 0, 0, -4], "900 K": [1, 1, 0, -4]}}, "conductivity_over_relaxation_time_1e18_per_ohm_m_s": {"300 K": [380, 380, 390, 400], "600 K": [390, 390, 390, 400], "900 K": [380, 380, 380, 400]}, "conductivity_over_relaxation_time_by_axis_1e18_per_ohm_m_s": {"a": {"300 K": [440, 440, 450, 470], "600 K": [450, 450, 450, 470], "900 K": [450, 450, 450, 470]}, "c": {"300 K": [260, 260, 260, 260], "600 K": [260, 260, 260, 250], "900 K": [250, 250, 250, 250]}}, "undoped_seebeck_coefficient_microvolt_per_K": {"300 K": 3, "600 K": 7, "900 K": 12}, "undoped_seebeck_coefficient_with_scattering_by_density_of_states_microvolt_per_K": {"300 K": 1, "600 K": 5, "900 K": 11}, "undoped_seebeck_coefficient_by_axis_microvolt_per_K": {"a": {"300 K": 4, "600 K": 9, "900 K": 15}, "c": {"300 K": 0, "600 K": 0, "900 K": 1}}, "undoped_conductivity_over_relaxation_time_1e18_per_ohm_m_s": {"300 K": 380, "600 K": 390, "900 K": 380}, "undoped_conductivity_over_relaxation_time_by_axis_1e18_per_ohm_m_s": {"a": {"300 K": 440, "600 K": 450, "900 K": 450}, "c": {"300 K": 260, "600 K": 260, "900 K": 250}}, "undoped_carriers_of_each_sign_per_cm3": {"300 K": 3.4e+21, "600 K": 3.4e+21, "900 K": 3.4e+21}, "fermi_level_below_the_valence_band_top_eV": {"300 K": [0.44, 0.44, 0.45, 0.51], "600 K": [0.44, 0.44, 0.45, 0.51], "900 K": [0.44, 0.44, 0.45, 0.51]}, "conductivity_mass_in_electron_masses": {"300 K": [0.39, 0.39, 0.4, 0.43], "600 K": [0.39, 0.39, 0.4, 0.44], "900 K": [0.41, 0.41, 0.41, 0.46]}, "seebeck_mass_in_electron_masses": {"300 K": [0.54, 0.54, 0.57, 0.68], "600 K": [0.62, 0.62, 0.62, 0.55], "900 K": [0.7, 0.7, 0.69, 0.59]}, "highest_power_factor_over_relaxation_time_1e10_W_per_m_K2_s": {"300 K": 1.0, "600 K": 2.2, "900 K": 5.2}, "doping_at_that_power_factor_per_cm3": {"300 K": 8e+20, "600 K": 1e+17, "900 K": 1e+17}, "seebeck_coefficient_at_that_power_factor_microvolt_per_K": {"300 K": 5, "600 K": 7, "900 K": 12}, "overlap_of_these_bands_eV": 1.82}, "structure": {"origin_choice": 2, "cell": {"a": 4.032, "c": 25.369}, "sites": [["Hf", "8e", 0, 0.25, 0.2997], ["Ga", "8e", 0, 0.25, 0.1242], ["Ga", "8e", 0, 0.25, 0.7865]], "relaxed_in": "r²SCAN", "starting_structure": "a measured one from the Crystallography Open Database"}, "ground_state": {"method": "r²SCAN", "program": "dft", "energy_above_hull_meV_per_atom": 0, "magnetic_order": "none"}, "notes_on_the_results": {"notes": ["The bands are r²SCAN's, corrected by a fit to HSE06's own levels at 60 k-points. Near the edges the fit misses a point that is left out of it by about 20 meV, on average.", "The bands have an overlap of 1.82 eV. A narrow gap or an overlap can change much with the method, and these results with it.", "The sums count the calculated bands' states within 1.2 eV of the band edges, with BoltzTraP2's limit on the Fermi function's argument (fd._FD_XMAX) set to 60. For the second set, our script finds the mean squared velocity at each energy in bins of 0.005 meV, on up to eight randomly shifted k-meshes.", "BoltzTraP2 interpolated the bands from 2,397 k-points that symmetry leaves distinct, and misses further points in and around the overlap by about 6 meV. The crystal's lattice planes lie up to 12.7 Å apart, so each k-point near a band edge was put on a line of 12 across the zone, at right angles to those planes. As a check, the sums were repeated with lines of half as many, and with a Fourier series that is smoother from one line to the next, and on a coarser mesh of the interpolated bands, each time with other random shifts. That changes the given tables of Seebeck coefficients and conductivities by 2% or less, with a coefficient's size taken as at least 86 μV/K and at most 500.", "If the real crystal has a gap, even HSE06 may leave it too narrow or closed, since the structure was relaxed without one, which can move the bonds that set it.", "The undoped crystal's own electrons and holes change the coefficient by 10 μV/K or more up to 10²¹ per cm³ at 300 K, up to 10²¹ at 600 K and up to 10²¹ at 900 K, and the second set's often at heavier doping and lower temperature too. Those values hang on the overlap, and on giving electrons and holes the same relaxation time.", "The undoped values hang on the overlap, and the coefficient above all on the assumption that electrons and holes have the same relaxation time.", "The highest power factor is sought among the dopings of 10¹⁷ to 10²¹ per cm³ that give the coefficient the carriers' own sign, and leave the Fermi level within 0.5 eV of the overlap. At 600 and 900 K it is still rising at one of those limits. At 300, 600 and 900 K its coefficient is under 100 μV/K in size, so the carriers' own conduction of heat would leave a poor thermoelectric."]}, "run_times": {"this_property": ["r²SCAN+SOC single point with band energies, 15 runs (12 atoms, 256 k-points): from 23 s (bands at 6 k-points) to 43 s (bands at 64 k-points) on 16 vCPUs (AMD EPYC), summing to 8.9 min.", "Gaussian-process model of a hybrid's correction to the bands, 5 runs: 1 to 3 s each on 4 vCPUs (AMD EPYC), summing to 10 s.", "HSE06+SOC single point with band energies, 9 runs (12 atoms, 25 k-points, bands at 6 k-points, light settings): 70 to 86 s each on 32 vCPUs (AMD EPYC), summing to 12 min.", "r²SCAN+SOC single point with band energies, 24 runs (12 atoms, 256 k-points): from 44 s to 9.1 min (both of those: bands at 72 k-points) on 16 vCPUs (Intel Xeon), summing to 63 min.", "BoltzTraP2, band interpolation and Boltzmann transport, 4 runs (12 atoms, 18 bands): from 93 s to 3.0 min (both of those: 2,397 irreducible k-points) on 4 vCPUs, summing to 8.6 min.", "Together these used 26 vCPU-hours."]}}